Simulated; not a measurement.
{"formula": "SrAuScSe3", "space_group": "P2_1/m", "property": "refractive index and optical absorption", "method": {"name": "r²SCAN by independent particles, moved to HSE06's gap, without excitons, local fields, phonons or spin–orbit coupling", "program": "dft"}, "notes": ["Optical spectrum by independent particles, in the DFT code with r²SCAN, without excitons, local fields, phonons or spin–orbit coupling. Every transition is moved up by 0.46 eV, which makes the least direct gap 0.52 eV, as in HSE06. That is also its band gap."], "caution": "Some of these results are doubtful; see the notes after them.", "values": {"refractive_index_at_589_nm": null, "onset_of_direct_absorption_at_1_per_μm_eV": null}, "structure": {"cell": {"a": 8.034, "b": 4.033, "c": 9.32, "beta": 105.9}, "sites": [["Sr", "2e", 0.2157, 0.25, 0.2563], ["Au", "2e", 0.1138, 0.25, 0.5823], ["Sc", "2e", 0.6787, 0.25, 0.166], ["Se", "2e", 0.0946, 0.25, 0.8595], ["Se", "2e", 0.5617, 0.25, 0.8623], ["Se", "2e", 0.6982, 0.25, 0.4644]], "relaxed_in": "r²SCAN", "starting_structure": "a calculated one from the Open Quantum Materials Database"}, "ground_state": {"method": "r²SCAN", "program": "dft", "energy_above_hull_meV_per_atom": 66, "magnetic_order": "none"}, "notes_on_the_results": {"notes": ["The unshifted direct gap is under 0.15 eV. The dipoles grow as one over that gap, and a shift doesn't shrink them, so the absorption near the edge can be far too high. So none of the figures in these notes is given as a value.", "The transition across r²SCAN's least direct gap, at Γ, is weak: its Kane energy 2|p|²/m is 0.45 eV, as a mean over polarisations. The first one at that point whose mean Kane energy is 1 eV or more lies 1.59 eV higher.", "Averaged over polarisations, absorption reaches 1 per μm (10⁴ cm⁻¹) at 0.52 eV, which is at the band gap of 0.52 eV, and 10 per μm at 2.40 eV. At 589 nm (2.10 eV) it is 7.2 per μm.", "Some polarisation reaches 1 per μm at 0.52 eV, and at 1.47 eV all of them do, a spread of 0.96 eV. The first polarisation lies along b and the last along b, 0° apart. In between, the strongest absorption falls back to 1.4 per μm, at 0.99 eV.", "Up to 8 eV, the mean ε₂, smoothed by 0.1 eV, has peaks of 3.1 at 0.6 eV and 9.2 at 4.7 eV.", "With the ions held, the mean permittivity is 9.53 in the static limit, for a long-wave index of 3.09 and a birefringence of 0.529. At 589 nm the mean refractive index is 3.18 (3.13 nearly perpendicular to the ab plane, 3.15 along b and 3.27 at 5° from a), with a birefringence of 0.143. That photon's energy lies above the direct gap, so the index there is the real part of a complex one, and can change fast with the wavelength. The mean index rises by 0.1657 from 656 to 486 nm, for an Abbe number of 13.1, which doesn't count, since the crystal absorbs at or near those wavelengths.", "Sunlight (AM1.5G) offers 66.3 mA/cm² above the band gap of 0.52 eV, of which a film 500 nm thick on a mirror, with no reflection at its front, absorbs 57.1. With only the radiative loss of a perfect absorber with that gap, the film's efficiency would be 13.3%.", "The shift exceeds the gap that it corrects, so the strength of the absorption near the edge is uncertain. If p, d or f levels of Au form a band edge, spin–orbit coupling mixes them, which can brighten a weak or forbidden transition, though not one that parity forbids, and can shrink the spread between polarisations.", "The remaining notes are on the crystal's structure and ground state.", "In r²SCAN, a gap as narrow as this crystal's is often half the real one, or less."], "on_the_method": {"known_error": "Our tests don't cover a spectrum that fails its checks."}}, "run_times": {"this_property": ["HSE06 single point with band energies, 2 runs (12 atoms, 48 k-points): 51 s (bands at 5 k-points) and 55 s (bands at 2 k-points) on 16 vCPUs (AMD EPYC).", "r²SCAN single point with independent-particle optics, 2 runs (12 atoms, 210 k-points): 20 s (1 k-point for the optics, 36 empty bands) and 31 min (74 empty bands, k·p interpolation between the k-points) on 16 vCPUs (AMD EPYC).", "Together these used 8.7 vCPU-hours."]}}